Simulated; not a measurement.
{"material": "amorphous Ge₃₂Si₂₉Te₃₉", "family": "selector and phase-change alloys", "design": {"base": "Si", "second": "Ge", "second_percent": 32, "third": "Te", "third_percent": 39, "fourth": null, "fourth_percent": 0}, "nominal_atomic_percent": {"Ge": 32.0, "Si": 29.0, "Te": 39.0}, "method": "One cell of this glass, which learned potentials quenched from the melt and DFT then relaxed. One cell's values scatter about the glass's. The melts were cooled under a load, which was chosen to bring six trial glasses near their measured densities. So fast a quench leaves more disorder than a real glass has, and the composition may really crystallise or unmix. VASP then calculated the cells in r²SCAN+rVV10 at one k-point, without spin. A cell counts as relaxed if no force is over 0.15 eV/Å. A learned potential proposes how the ions follow a strain or a field, and directions in which it slides are pinned. That can leave one cell's modulus a fifth too high. The moduli are Voigt's averages, an upper bound. Neighbours are counted within 0.4 Å of the sum of their covalent radii but not across four-membered rings, and their means are over the atoms. The mean bond length averages each kind of bond's median. The formation energy is from the elements' crystals and molecules, whose runs had their own cutoff and k-meshes, with no correction. The electrons' responses are plain r²SCAN's. The spectrum is of independent electrons on a finer mesh, with the empty bands raised by HSE06's shift. Tauc's line is fitted where α is 100,000 to 400,000 per cm. The index is at 1550 nm, from that spectrum alone. The index leaves out the defects' absorption, below the Tauc gap or under 0.25 eV in r²SCAN. A nearly gapless cell's index can be a fifth from the others'.", "check_against_measurements": {"summary": "Against measurements on chalcogenide films and glasses, this method's mean error, and its root-mean-square error in a change, were: density 3% low and 4% (32 cases, and 1 with no value); Young's modulus 14% low and 20% (32 cases); index 7% high and 11% (18 cases); dielectric constant κ 4% high and 24% (8 cases, and 2 with no value); Tauc gap 22% low and 29% (27 cases). Over amorphous materials of all sorts, they were 1% high and 2% for 50 bond lengths, and 1% high and 13% for 53 coordination numbers. Between like materials the Tauc gap did no better than predicting no change. There were too few cases to judge dielectric constant κ. No formation energy or thermal conductivity was compared.", "properties": {"density": {"bar": "met", "least_change_taken_as_resolved": "10%"}, "Young's modulus": {"bar": "missed, with an error in a change of 20%, against a bar of 13% and 44% for predicting no change", "least_change_taken_as_resolved": "22%"}, "refractive index": {"bar": "missed, with an error in a change of 11%, against a bar of 3.5% and 22% for predicting no change", "least_change_taken_as_resolved": "13%"}, "mean bond length": {"bar": "missed, with an error in a change of 2.7% among films, against a bar of 2% and 22% for predicting no change", "least_change_taken_as_resolved": "4%"}, "mean coordination number": {"bar": "missed, with an error in a change of 13% (15% among films), against a bar of 10% and 69% for predicting no change", "least_change_taken_as_resolved": "17%"}}, "failed": {"Tauc gap, between like materials": "an error in a change of 29%, against a bar of 9% and 24% for predicting no change"}}, "atoms_in_the_cell": {"Ge": 32, "Si": 29, "Te": 39}, "density_g_per_cm3": 4.713, "youngs_modulus_gpa": 45.171, "mean_coordination": 3.24, "mean_bond_length_angstrom": 2.543, "formation_energy_ev_per_atom": 0.098, "refractive_index": 4.442, "tauc_gap_ev": 0.438, "bulk_modulus_gpa": 32.062, "shear_modulus_gpa": 17.852, "hse06_gap_between_levels_at_gamma_ev": 0.704, "failures": ["It gave no response to a field. Its ε∞ was very uneven or far too large, as a level in the gap can make it, and is left out."], "structure_from_the_learned_potential": {"cubic_cell_side_angstrom": 14.223, "positions_angstrom": {"Ge": [[13.879, 3.521, 1.213], [12.291, 0.393, 12.764], [13.885, 9.459, 2.638], [11.492, 4.097, 1.166], [5.958, 9.267, 5.315], [11.991, 13.044, 2.506], [5.483, 1.811, 7.298], [12.13, 2.674, 11.84], [7.575, 12.72, 1.85], [2.792, 0.984, 10.049], [6.228, 8.936, 12.506], [6.429, 1.438, 3.581], [11.314, 10.815, 10.522], [8.08, 6.944, 2.546], [13.206, 2.004, 8.067], [0.224, 3.02, 3.611], [10.989, 0.324, 0.765], [11.501, 13.311, 10.727], [9.23, 11.667, 7.952], [6.291, 5.575, 13.183], [8.805, 12.584, 4.031], [4.906, 5.576, 9.845], [5.425, 13.82, 2.344], [1.953, 1.174, 3.299], [5.286, 5.839, 7.252], [13.381, 5.895, 10.136], [0.606, 9.74, 10.808], [5.544, 0.792, 13.01], [0.45, 11.794, 0.469], [7.623, 12.757, 6.134], [3.28, 7.545, 10.003], [0.418, 13.87, 13.188]], "Si": [[3.989, 14.133, 0.404], [8.46, 12.747, 12.225], [0.119, 8.14, 6.538], [10.275, 2.316, 2.19], [1.402, 4.834, 4.683], [4.675, 3.757, 6.196], [10.876, 13.757, 4.487], [10.904, 4.289, 13.077], [8.803, 13.844, 0.064], [12.847, 2.767, 5.535], [2.389, 3.633, 6.436], [4.265, 7.514, 5.824], [13.32, 7.069, 2.89], [4.597, 2.132, 11.252], [11.231, 6.204, 2.221], [0.925, 2.517, 9.575], [7.345, 9.136, 3.285], [9.372, 10.283, 3.857], [10.845, 1.868, 4.509], [1.689, 13.306, 11.106], [7.624, 1.641, 14.077], [12.686, 13.983, 8.7], [2.367, 11.132, 11.864], [7.888, 2.635, 1.999], [3.665, 0.377, 7.859], [5.531, 11.648, 5.773], [13.909, 6.318, 5.101], [7.696, 8.616, 6.855], [7.153, 0.874, 5.854]], "Te": [[3.955, 12.43, 3.96], [6.707, 10.334, 1.183], [1.978, 1.471, 0.334], [4.249, 12.168, 7.928], [1.744, 1.128, 6.325], [6.601, 4.909, 1.74], [11.4, 6.496, 12.007], [8.552, 3.381, 12.439], [11.27, 3.173, 9.436], [11.291, 10.464, 2.088], [9.345, 10.444, 12.288], [3.975, 4.274, 12.468], [7.41, 9.834, 8.974], [9.091, 14.117, 10.212], [12.955, 10.22, 12.544], [9.08, 2.446, 6.27], [0.335, 13.112, 2.924], [0.616, 6.002, 1.163], [11.941, 12.7, 6.577], [9.756, 7.574, 0.669], [12.865, 8.304, 8.539], [0.169, 10.204, 5.131], [4.435, 3.08, 3.753], [1.871, 4.67, 8.654], [1.253, 7.256, 11.633], [0.488, 12.47, 8.973], [7.847, 6.112, 6.978], [10.033, 9.444, 6.17], [4.728, 7.542, 0.004], [7.067, 6.901, 10.846], [6.48, 2.616, 9.571], [5.979, 12.643, 12.021], [9.735, 5.873, 4.221], [12.167, 5.06, 6.402], [3.019, 6.651, 3.75], [2.542, 8.572, 7.506], [3.154, 11.625, 0.106], [4.304, 9.905, 10.706], [0.362, 3.513, 11.858]]}}, "structure_relaxed_by_dft": {"cubic_cell_side_angstrom": 14.194, "positions_angstrom": {"Ge": [[13.938, 3.609, 1.115], [12.265, 0.325, 12.765], [13.819, 9.482, 2.649], [11.513, 4.111, 1.152], [5.989, 9.282, 5.459], [11.954, 12.993, 2.522], [5.459, 1.861, 7.293], [12.047, 2.598, 11.819], [7.566, 12.735, 1.831], [2.774, 0.942, 10.037], [6.146, 9.059, 12.49], [6.386, 1.511, 3.555], [11.275, 10.598, 10.638], [8.071, 6.967, 2.553], [13.203, 1.996, 7.982], [0.252, 3.069, 3.538], [10.945, 0.328, 0.78], [11.578, 13.144, 10.739], [9.052, 11.946, 8.022], [6.17, 5.594, 13.101], [8.776, 12.558, 4.037], [4.933, 5.542, 9.774], [5.402, 13.806, 2.379], [1.957, 1.15, 3.231], [5.284, 5.871, 7.256], [13.392, 5.837, 10.104], [0.588, 9.622, 10.705], [5.526, 0.782, 12.994], [0.431, 11.685, 0.403], [7.534, 12.836, 6.119], [3.316, 7.488, 9.903], [0.417, 13.739, 13.103]], "Si": [[3.994, 14.046, 0.402], [8.431, 12.747, 12.187], [0.057, 8.173, 6.524], [10.253, 2.355, 2.175], [1.406, 4.91, 4.663], [4.64, 3.791, 6.184], [10.835, 13.731, 4.505], [10.858, 4.25, 13.049], [8.766, 13.874, 0.033], [12.826, 2.798, 5.451], [2.366, 3.668, 6.403], [4.256, 7.567, 5.852], [13.25, 7.118, 2.908], [4.56, 2.105, 11.251], [11.207, 6.21, 2.19], [0.923, 2.482, 9.548], [7.299, 9.144, 3.351], [9.347, 10.243, 3.879], [10.806, 1.869, 4.479], [1.67, 13.207, 11.032], [7.575, 1.677, 14.028], [12.717, 13.945, 8.711], [2.372, 11.05, 11.752], [7.86, 2.682, 1.959], [3.643, 0.418, 7.816], [5.494, 11.644, 5.794], [13.847, 6.356, 5.083], [7.792, 8.579, 6.952], [7.113, 0.966, 5.798]], "Te": [[3.963, 12.258, 3.886], [6.717, 10.314, 1.206], [1.946, 1.382, 0.226], [4.128, 12.153, 7.887], [1.755, 1.139, 6.228], [6.569, 4.947, 1.621], [11.403, 6.464, 11.972], [8.499, 3.362, 12.345], [11.218, 3.115, 9.408], [11.215, 10.433, 2.056], [9.435, 10.54, 12.583], [3.925, 4.131, 12.624], [7.965, 9.549, 9.267], [9.156, 14.041, 10.106], [13.001, 9.978, 12.597], [9.086, 2.448, 6.281], [0.34, 13.076, 2.887], [0.614, 6.148, 1.15], [11.543, 12.624, 6.781], [9.693, 7.529, 0.596], [12.822, 8.29, 8.588], [0.034, 10.271, 5.174], [4.41, 3.184, 3.723], [1.983, 4.618, 8.689], [1.33, 7.171, 11.59], [0.48, 12.35, 8.899], [7.856, 6.069, 6.997], [10.095, 9.343, 6.117], [4.686, 7.565, 14.177], [7.092, 7.032, 10.827], [6.483, 2.52, 9.595], [5.97, 12.629, 11.899], [9.716, 5.833, 4.193], [12.134, 5.063, 6.41], [3.084, 6.719, 3.74], [2.474, 8.579, 7.471], [3.178, 11.546, 0.017], [4.341, 9.849, 10.537], [0.289, 3.491, 11.81]]}}, "run_times": ["melt and quench on a learned NEP in LAMMPS, and an anneal on PET-MAD-S 1.6, 6 runs (100 atoms): 779 to 1,650 s each on 4 vCPUs (AMD EPYC, Intel Xeon).", "r²SCAN+rVV10 relaxation in VASP, 6 runs (100 atoms): 281 to 2,022 s each on 16 vCPUs (AMD EPYC, Intel Xeon).", "r²SCAN response to a field in VASP, 4 runs (100 atoms): 2,027 to 2,857 s each on 16 vCPUs (AMD EPYC, Intel Xeon).", "r²SCAN+rVV10 force constants in VASP, 4 runs (100 atoms): 460 to 792 s each on 16 vCPUs (AMD EPYC, Intel Xeon).", "r²SCAN+rVV10 elastic constants in VASP, 6 runs (100 atoms): 730 to 1,220 s each on 16 vCPUs (AMD EPYC, Intel Xeon).", "HSE06 levels in VASP, 4 runs (100 atoms): 141 to 367 s each on 16 vCPUs (AMD EPYC, Intel Xeon).", "r²SCAN optical spectrum in VASP, 4 runs (100 atoms): 382 to 717 s each on 16 vCPUs (AMD EPYC, Intel Xeon)."]}